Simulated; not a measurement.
{"formula": "Cs2Bi2US6", "space_group": "C2/m", "property": "electric field gradients and quadrupole couplings", "method": {"name": "r²SCAN+rVV10", "program": "dft", "known_error": "In our tests on 74 crystals, none a known magnet or with a U, 83 quadrupole couplings lay typically 10% from the measured ones, but small ones can be far off, and in four salts with nearly degenerate d orbitals Fe's Mössbauer splittings were mostly 1.6 to 3 times too large."}, "notes": ["The gradients are for atoms at rest. Vzz is the tensor's principal value of largest size. A coupling is the size of eQVzz/h, for the isotope's tabulated quadrupole moment Q (Stone, IAEA, INDC(NDS)-0833, 2021, and for Bi arXiv:2503.19488). A site's number counts its element's sites in the structure's order. The gradients are calculated with harder PAW data than usual, which can change the gradients at elements other than Bi by about a tenth.", "Spin–orbit coupling is left out, which can move the gradients at and beside Bi and U. In our tests it moved some heavy elements' by next to nothing, and Bi's in Bi₂Se₃ by over half.", "The gradients are those of the magnetic state, whose order, uneven filling of the orbitals or slight distortion can give a site a gradient or an asymmetry that the structure's symmetry forbids. Where it makes a site's atoms differ, the largest is given. An NQR line leaves out the hyperfine field of that order, which would split it.", "The remaining notes are on the crystal's structure and ground state.", "A partly filled 5f shell has several states in r²SCAN, and a calculation can end in one that is up to 0.1 eV per atom above the lowest, with another gap and another ranking of the magnetic orders.", "The ground state's moments on uranium are the spins alone, without the orbital moments that spin–orbit coupling brings. The real moments on uranium, and their order, may be quite different, or they may vanish.", "r²SCAN puts the filled 5f levels of uranium too high and the empty ones too low, so the real gap may be much wider than r²SCAN's.", "The ground state's two gaps alone don't show whether spin–orbit coupling has inverted the bands.", "With spin–orbit coupling a gap in r²SCAN+rVV10 is usually too narrow, unless the bands are inverted, so it needn't be nearer the real one than the gap without.", "r²SCAN+rVV10 can choose the wrong magnetic order, or give one to a crystal that really has none."], "values": {"sites": {"Cs": {"Vzz_1e21_V_per_m2": -12.3, "asymmetry": 0.15, "isotope": "133Cs", "quadrupole_coupling_size_MHz": 1.02, "highest_NQR_line_MHz": 0.217}, "Bi": {"Vzz_1e21_V_per_m2": -4.13, "asymmetry": 0.72, "Vzz_axis": "at 56° to its shortest bond (to S)", "isotope": "209Bi", "quadrupole_coupling_size_MHz": 42.2, "highest_NQR_line_MHz": 6.73}, "U": {"Vzz_1e21_V_per_m2": null}, "S1": {"Vzz_1e21_V_per_m2": -5.7, "asymmetry": 0.17, "isotope": "33S", "quadrupole_coupling_size_MHz": 9.56, "highest_NQR_line_MHz": 4.8}, "S2": {"Vzz_1e21_V_per_m2": -6.15, "asymmetry": 0.1, "isotope": "33S", "quadrupole_coupling_size_MHz": 10.3, "highest_NQR_line_MHz": 5.17}}}, "structure": {"cell": {"a": 7.088, "b": 12.218, "c": 8.525, "beta": 106.63}, "sites": [["Cs", "4g", 0, 0.1705, 0], ["Bi", "4h", 0, 0.3325, 0.5], ["U", "2c", 0, 0, 0.5], ["S", "4i", 0.2581, 0, 0.317], ["S", "8j", 0.2261, 0.1611, 0.6847]], "relaxed_in": "r²SCAN+rVV10", "starting_structure": "a calculated one from the Alexandria database"}, "ground_state": {"method": "r²SCAN+rVV10", "program": "dft", "energy_above_hull_meV_per_atom": 0, "magnetic_order": "antiferromagnetic"}, "notes_on_the_results": {"notes": ["In 10²¹ V/m², Vzz comes out as +10.9 (asymmetry 0.56) at U. That isn't given as a value, since the f shell may be partly filled, and this calculation can't be relied on for which of its orbitals are filled.", "By Löwdin's projections, Bi's p orbital along the axis of Vzz holds 0.71 electrons, and the two across it 0.70 each on average. These counts move charge from anions to cations, so they compare only between sites with like neighbours, and to about 0.03 electron. In our tests an imbalance of under 0.2 electron followed the gradient poorly.", "The remaining notes are on the crystal's structure and ground state.", "The spins lie 7.1 Å or more apart and hardly couple, so they would be paramagnetic at all but the lowest temperatures."]}, "run_times": {"this_property": ["r²SCAN+rVV10 single point with electric field gradients (22 atoms, 64 k-points, spin-polarised, 800 eV cutoff): 14 min on 16 vCPUs (Intel Xeon).", "r²SCAN+rVV10 single point (22 atoms, 64 k-points, spin-polarised): 89 s on 16 vCPUs (AMD EPYC).", "Together these used 4.2 vCPU-hours."]}}